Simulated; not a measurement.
{"formula": "Cu2HgSnSe3S", "space_group": "Cm", "property": "point defect", "of": {"defect": "Se vacancy", "site": ["Se", "4b", 0.1371, 0.2431, 0.7715]}, "method": {"name": "r²SCAN supercell at one k-point, searched from several starting structures in PBEsol, corrected for its size, and set against HSE06's band edges", "program": "VASP 6.6.1, with our DFT code for the band edges and the permittivity, and pydefect 0.10.1 for the correction", "known_error": "Seven anion vacancies' levels were 0.6 eV from measured ones on average; formation energies were 0.5 eV off for Schottky and Frenkel pairs, nearly all in halides, and a like calculation of neutral oxygen vacancies was 0.8 eV off; those tests had no host whose gap r²SCAN closes."}, "notes": ["Charges from +2 to −2 were calculated, in a supercell of 48 atoms whose images lie 10.8 Å apart. There, at one mean-value k-point, away from Γ, VASP relaxed 14 defect structures with PBEsol, and then, with r²SCAN, the best at each charge that the defect held. A relaxation stops, often at its first step in the second functional, once it is predicted to gain under 4 meV more in the first or 8 meV in the second, and that gain is counted. One that runs out of steps may have up to 50 meV left. The size correction (after Kumagai and Oba) uses a static permittivity of 16.1 to 18.6 by axis, from our DFT code's perturbation theory with r²SCAN. That functional gives this crystal next to no gap, so the permittivity is a rough one, from a coarse k-mesh that avoids the points of high symmetry. Of two sites it is on the one that is lowest at a charge of +2, by 0.00 eV in PBEsol. Its other charges were started only there, and on another site its levels may differ.", "The remaining notes are on the crystal's structure and ground state.", "r²SCAN puts Cu's and Ag's filled d levels too high, so such a compound's gap is typically 0.6 to 1.1 eV too narrow, and can close."], "caution": "Some of these results are doubtful; see the notes after them.", "values": {"host_band_gap_eV": 0.41, "stable_charges": [0], "transition_levels": [], "formation_energy_with_fermi_level_at_valence_band_top_eV": {"0": 0.81, "-2": 2.59}, "formation_energy_with_fermi_level_in_mid_gap_eV": 0.81, "growth_for_these_energies": {"favours_the_defect": "most", "chemical_potentials_from_elements_at_0_K_eV": {"Se": -0.52}, "in_equilibrium_with": ["the phases into which the crystal would decompose, in its place", "elemental Hg", "solid HgSe from the Materials Project"]}, "opposite_growth": {"chemical_potentials_from_elements_at_0_K_eV": {"Se": -0.37}, "in_equilibrium_with": ["the phases into which the crystal would decompose, in its place", "solid SnSe from the Materials Project", "solid SnSe₂ from the Materials Project"], "adds_to_formation_energy_eV": 0.15}}, "structure": {"cell": {"a": 8.185, "b": 8.199, "c": 6.979, "beta": 125.59}, "sites": [["Cu", "4b", 0, 0.2354, 0], ["Hg", "2a", 0.4898, 0, 0.4815], ["Sn", "2a", 0.9987, 0, 0.4839], ["Se", "2a", 0.611, 0, 0.1987], ["Se", "4b", 0.1371, 0.2431, 0.7715], ["S", "2a", 0.0982, 0, 0.2107]], "relaxed_in": "r²SCAN", "starting_structure": "a calculated one from the Open Quantum Materials Database"}, "ground_state": {"method": "r²SCAN", "program": "our DFT code", "energy_above_hull_meV_per_atom": 11, "magnetic_order": "none"}, "notes_on_the_results": {"notes": ["Aligned by the mean electrostatic potential, HSE06's valence-band top lies 0.53 eV below r²SCAN's, and its conduction-band bottom 0.12 eV below r²SCAN's, whose gap is 0.00 eV with the supercell's settings. Since its bands meet or nearly do, r²SCAN's edges needn't be the same states as HSE06's, so whatever rests on them is rough. Spin–orbit coupling is left out, and may narrow that gap by up to a few tenths of an eV. Unless it is said below, a deep level stays put while those edges move, so its depth changes by that edge's shift.", "The defect is neutral at every Fermi level, with no level in the gap. No negative state was found to be stable in the gap (though the crossing (0/−1) lies only 0.44 eV inside the conduction band).", "At a charge of 0, its 2 nearest Cu (at first 2.43 Å away) move about 0.6 Å outwards, its nearest Sn (at first 2.58 Å away) moves about 0.35 Å inwards, and its nearest Hg (at first 2.67 Å away) moves about 0.65 Å inwards.", "These energies put the crystal 11 meV per atom above its competing phases of other formulas, which is within the functional's error, so it is taken as level with them, which narrows the chemical potentials' range or fixes them.", "These numbers aren't settled, and are only for information. With the Fermi level at the valence-band top, the formation energy came out at 1.65 eV at a charge of −1."]}, "run_times": {"this_property": ["Our DFT code, r²SCAN single point (8 atoms, 60 k-points): 9 s on 4 vCPUs (Intel Xeon 6975P-C).", "Our DFT code, HSE06 single point with band energies, 2 runs (8 atoms, 75 k-points): 86 s (bands at 5 k-points) and 2.2 min (bands at 3 k-points) on 16 vCPUs (AMD EPYC).", "Our DFT code, HSE06 single point (8 atoms, 75 k-points): 80 s on 16 vCPUs (AMD EPYC).", "Our DFT code, r²SCAN single point with band energies (8 atoms, 100 k-points, bands at 4 k-points): 17 s on 4 vCPUs (Intel Xeon 6975P-C).", "Our DFT code, r²SCAN DFPT permittivity and Born charges with their ground state (8 atoms, 45 k-points): 6.6 min on 4 vCPUs (AMD EPYC 9R45).", "Our DFT code, r²SCAN DFPT Γ-point phonons with their ground state (8 atoms, 45 k-points): 35 min on 4 vCPUs (AMD EPYC 9R45).", "pydefect, finite-size charge corrections, 12 runs: 2 to 3 s each on 4 vCPUs (AMD EPYC), summing to 25 s.", "Its runs, timed or not, include those on the perfect crystal, and any on an element, but not those behind its hull of competing phases."]}}